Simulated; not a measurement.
{"formula": "Sr3Ga2P4", "space_group": "C2/c", "property": "point defect", "of": {"defect": "Ga on P's site", "site": ["P", "8f", 0.1194, 0.3231, 0.0224]}, "method": {"name": "DD-RSH-CAM supercell at one k-point, with the atoms held where r²SCAN left them after a search in PBEsol, and corrected for its size", "program": "VASP 6.6.1, with our DFT code for the band gap and the permittivities, and pydefect 0.10.1 for the correction", "known_error": "This sort of defect wasn't checked systematically, but donors' levels deeper than 0.1 eV were 0.4 eV from measured ones on average, and anion vacancies' 0.2 eV."}, "notes": ["Each charge's spin was chosen at a k-point that splits degenerate levels, and in PBEsol unless another came close there, so a higher one may be the true one. Only the nearest neighbours are listed, so longer bonds may be left out.", "The remaining notes are on the crystal's structure and ground state.", "The gap in r²SCAN is typically 20 to 30% too narrow, by our tests."], "caution": "Some of these results are doubtful; see the notes after them.", "structure": {"cell": {"a": 13.201, "b": 10.219, "c": 6.661, "beta": 90.41}, "sites": [["Sr", "4e", 0, 0.1003, 0.25], ["Sr", "8f", 0.1235, 0.3712, 0.5393], ["Ga", "8f", 0.2037, 0.1205, 0.9174], ["P", "8f", 0.1194, 0.3231, 0.0224], ["P", "8f", 0.1581, 0.0817, 0.5757]], "relaxed_in": "r²SCAN", "starting_structure": "a calculated one from the Materials Project"}, "values": {"host_band_gap_eV": 1.94, "stable_charges": [2, 1, 0, -1, -2], "transition_levels": [{"charges": "+2/+1", "above_valence_band_eV": 0.25, "below_conduction_band_eV": 1.69}, {"charges": "+1/0", "above_valence_band_eV": 0.43, "below_conduction_band_eV": 1.51}, {"charges": "0/-1", "above_valence_band_eV": 0.8, "below_conduction_band_eV": 1.14}, {"charges": "-1/-2", "above_valence_band_eV": 1.53, "below_conduction_band_eV": 0.41}]}, "ground_state": {"method": "r²SCAN", "program": "our DFT code", "energy_above_hull_meV_per_atom": 0, "magnetic_order": "none"}, "notes_on_the_results": {"notes": ["Charges from +2 to −2 were calculated, in a supercell of 54 atoms whose images lie 10.2 Å apart. There, at one mean-value k-point, away from Γ, VASP relaxed 18 defect structures with PBEsol, and then, with r²SCAN, the best at each charge that the defect held. A relaxation stops, often at its first step in the second functional, once it is predicted to gain under 4 meV more in the first or 8 meV in the second, and that gain is counted. One that runs out of steps may have up to 50 meV left. The size correction (after Kumagai and Oba) uses a static permittivity of 14.8 to 18.5 by axis. Of two sites it is on the one that is lowest at a charge of −2, by 0.46 eV in PBEsol. Its other charges were started only there, and on another site its levels may differ.", "VASP then ran DD-RSH-CAM on five of the defect's structures and on the perfect cell, with the atoms held. Those are the states that were stable in r²SCAN or might become so, and the hybrid hasn't tested any other charge. The valence-band top is the perfect cell's highest level, moved by r²SCAN's step from its k-point to the true top, and the gap of 1.9 eV is DD-RSH-CAM's by our DFT code. DD-RSH-CAM's share of exact exchange falls from 100% at short range to 12% at long range, which is the inverse of the crystal's electronic permittivity, and is half way between at 0.4 Å.", "As the Fermi level rises through the gap, the defect's charge goes from +2 to +1, then 0, then −1, then −2. (+2/+1) lies 0.25 eV above the valence-band top and 1.69 eV below the conduction-band bottom. (+1/0) lies 0.43 eV above the valence-band top and 1.51 eV below the conduction-band bottom. (0/−1) lies 0.80 eV above the valence-band top and 1.14 eV below the conduction-band bottom. (−1/−2) lies 1.53 eV above the valence-band top and 0.41 eV below the conduction-band bottom.", "Counting from the valence-band top, the study from r²SCAN's energies, in HSE06's gap of 1.8 eV, has (+2/+1) at 0.12 eV; (+1/0) at 0.36 eV; (0/−1) at 0.70 eV; (−1/−2) at 1.44 eV. That puts (+2/+1) 1.65 eV, (+1/0) 1.41 eV, (0/−1) 1.08 eV and (−1/−2) 0.34 eV below HSE06's conduction-band bottom.", "At a charge of −2, it has 2 Ga at 2.47 Å and 5 Sr at 3.03 to 3.34 Å, where P had 2 Ga at 2.45 Å and 5 Sr at 3.13 to 3.48 Å. At a charge of −1, with one unpaired electron and 51% of the atoms' spin on one Ga, it has 2 Ga at 2.50 Å and 5 Sr at 3.12 to 3.48 Å, where P had 2 Ga at 2.45 Å and 5 Sr at 3.13 to 3.48 Å. At a charge of 0, with two unpaired electrons and 44% of the atoms' spin on one Ga, it has 2 Ga at 2.49 to 2.54 Å and 5 Sr at 3.18 to 3.53 Å, where P had 2 Ga at 2.45 Å and 5 Sr at 3.13 to 3.48 Å. At a charge of +1, with one unpaired electron and 51% of the atoms' spin on one Ga, it has 2 Ga at 2.48 to 2.51 Å and 4 Sr at 3.22 to 3.48 Å, where P had 2 Ga at 2.45 Å and 4 Sr at 3.13 to 3.27 Å. At a charge of +2, it has 2 Ga at 2.42 Å, 1 P at 2.82 Å and 2 Sr at 3.30 to 3.41 Å, where P had 2 Ga at 2.45 Å and 4 Sr at 3.13 to 3.27 Å (of which 2 Sr are now 3.85 to 3.92 Å away), and lies 0.6 Å off the site.", "That near the valence-band top, and at so high a charge, (+2/+1) may not lie in the gap at all, given the error of the correction for the cell's size.", "In r²SCAN another spin lay about as low at a charge of +1 and 0. The hybrid wasn't run with that spin, so such a charge may be more stable than it seems here.", "The charge +1 is stable by only 0.09 eV, which is within this method's error, so it may not be stable at all.", "The remaining notes are on the crystal's structure and ground state.", "Learned potentials relaxed some other structures of this formula and put them higher, and DFT didn't calculate them, so one may still be lower."]}, "run_times": {"this_property": ["Our DFT code, r²SCAN DFPT permittivity and Born charges with their ground state (18 atoms, 32 k-points, further k-points of its own for the field's response): 2.0 min on 16 vCPUs (AMD EPYC).", "Our DFT code, RPA@r²SCAN dielectric matrix at one q-point with its ground state (18 atoms, 2 k-points, 1,874 empty bands, 150 eV screening cutoff): 79 s on 16 vCPUs (AMD EPYC).", "Our DFT code, DD-RSH-CAM single point (18 atoms, 36 k-points): 64 s on 32 vCPUs (AMD EPYC).", "Our DFT code, DD-RSH-CAM's screened stand-in single point with band energies (18 atoms, 36 k-points, bands at 4 k-points): 3.6 min on 32 vCPUs (AMD EPYC).", "Our DFT code, r²SCAN single point (18 atoms, 24 k-points): 11 s on 4 vCPUs (AMD EPYC).", "Our DFT code, HSE06 single point with band energies (18 atoms, 36 k-points, bands at 4 k-points): 2.8 min on 32 vCPUs (AMD EPYC).", "Our DFT code, r²SCAN single point with band energies (18 atoms, 50 k-points, bands at 4 k-points): 15 s on 4 vCPUs (AMD EPYC).", "Our DFT code, r²SCAN DFPT Γ-point phonons, permittivity and Born charges with their ground state (18 atoms, 32 k-points, further k-points of its own for the field's response): 2.4 min on 16 vCPUs (AMD EPYC).", "pydefect, finite-size charge corrections, 24 runs: 2 to 3 s each on 4 vCPUs (AMD EPYC), summing to 61 s.", "Its runs, timed or not, include those on the perfect crystal, and the semilocal search for the defect's structures."]}}